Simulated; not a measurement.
{"formula": "LaAg3P2S8", "space_group": "C2/c", "property": "point defect", "of": {"defect": "La vacancy"}, "method": {"name": "r²SCAN supercell at one k-point, searched from several starting structures in PBEsol, corrected for its size, and set against HSE06's band edges", "program": "VASP 6.6.1, with our DFT code for the band edges and the permittivity, and pydefect 0.10.1 for the correction", "known_error": "This sort of defect wasn't checked systematically, but donors' levels deeper than 0.1 eV were 0.4 eV from measured ones on average, and anion vacancies' 0.6 eV, and localised holes were up to 0.8 eV too deep; formation energies were 0.5 eV off for Schottky and Frenkel pairs, nearly all in halides, and a like calculation of neutral oxygen vacancies was 0.8 eV off."}, "notes": ["Charges from +1 to −3 were calculated, in a supercell of 56 atoms whose images lie 9.5 Å apart. There, at one mean-value k-point, away from Γ, VASP relaxed 41 defect structures with PBEsol, and then, with r²SCAN, the best at each charge that the defect held. A relaxation stops, often at its first step in the second functional, once it is predicted to gain under 4 meV more in the first or 8 meV in the second, and that gain is counted. One that runs out of steps may have up to 50 meV left. The size correction (after Kumagai and Oba) uses a static permittivity of 7.1 to 12.4 by axis.", "The remaining notes are on the crystal's structure and ground state.", "r²SCAN puts Cu's and Ag's filled d levels too high, so such a compound's gap is typically 0.6 to 1.1 eV too narrow, and can close."], "caution": "Some of these results are doubtful; see the notes after them.", "values": {"host_band_gap_eV": 3.04, "stable_charges": null, "transition_levels": [{"charges": "0/-1", "above_valence_band_eV": null, "below_conduction_band_eV": null}, {"charges": "-1/-2", "above_valence_band_eV": 1.43, "below_conduction_band_eV": 1.61}, {"charges": "-2/-3", "above_valence_band_eV": 1.58, "below_conduction_band_eV": 1.46, "kind": "hole localised at the defect"}], "formation_energy_with_fermi_level_at_valence_band_top_eV": {"+1": 0.73, "0": null, "-1": 2.13, "-2": 3.56, "-3": 5.14}, "formation_energy_with_fermi_level_in_mid_gap_eV": 0.52, "growth_for_these_energies": {"favours_the_defect": "most", "chemical_potentials_from_elements_at_0_K_eV": {"La": -7.17}, "in_equilibrium_with": ["the phases into which the crystal would decompose, in its place", "elemental S", "solid Ag₃PS₄ from the Materials Project", "solid LaPS₄ from the Materials Project", "solid Ag₄P₂S₇ from the Materials Project"]}, "opposite_growth": {"chemical_potentials_from_elements_at_0_K_eV": {"La": -5.85}, "in_equilibrium_with": ["the phases into which the crystal would decompose, in its place", "elemental Ag", "solid Ag₃PS₄ from the Materials Project", "solid LaPS₄ from the Materials Project"], "adds_to_formation_energy_eV": 1.32}, "unpaired_electrons": {"-1": 0, "-2": 1, "-3": 0}}, "structure": {"cell": {"a": 16.995, "b": 9.477, "c": 9.63, "beta": 123.26}, "sites": [["Ag", "4e", 0, 0.0688, 0.25], ["Ag", "8f", 0.1488, 0.1105, 0.7663], ["La", "4e", 0, 0.4631, 0.25], ["P", "8f", 0.1003, 0.2504, 0.0679], ["S", "8f", 0.0402, 0.3131, 0.5756], ["S", "8f", 0.1256, 0.0516, 0.0173], ["S", "8f", 0.1391, 0.2494, 0.3094], ["S", "8f", 0.172, 0.3988, 0.0269]], "relaxed_in": "r²SCAN", "starting_structure": "a guess, made by putting other elements into another crystal's structure, and relaxing or resizing it with learned potentials"}, "ground_state": {"method": "r²SCAN", "program": "our DFT code", "energy_above_hull_meV_per_atom": 12, "magnetic_order": "none"}, "notes_on_the_results": {"notes": ["Aligned by the mean electrostatic potential, HSE06's valence-band top lies 0.47 eV below r²SCAN's, and its conduction-band bottom 0.27 eV above r²SCAN's, whose gap is 2.30 eV with the supercell's settings. Unless it is said below, a deep level stays put while those edges move, so its depth changes by that edge's shift.", "The level (0/−1) isn't settled: at a charge of 0, its hole might trap itself in so polar a crystal, and no distortion that would trap it was calculated. Whatever that state's energy, the charges +1 and −1 cross 0.70 eV above the valence-band top and 2.34 eV below the conduction-band bottom, so the acceptor level is at least that deep. At the level (−2/−3) the hole is localised on and around one Ag (one with 4 S neighbours). Its energy is taken from the orbital that it empties, in the distorted cell with that orbital filled, since r²SCAN would spread it out, and moves with the valence-band top from r²SCAN to HSE06. In our tests holes that spread this far over their neighbours came out 0.2 to 0.3 eV too deep in a cell of the usual size.", "At a charge of −3, its 8 nearest S (at first 2.92 to 3.16 Å away) move by up to 0.2 Å outwards and 0.1 Å inwards. At a charge of −1, one S atom nearby moves 1.8 Å towards the site, and then has 1 P at 2.02 Å and 1 Ag at 2.68 Å, while one other S atom moves 1.7 Å towards the site, and two S have formed a bond of 2.01 Å. At a charge of +1, one S atom nearby moves 3.4 Å, into the empty site, and then has 2 S at 2.02 to 2.07 Å. At a charge of −2 the defect has the localised hole. 28% of its orbital is on one Ag, with 37% in all on three S and 8% on another Ag, up to 5.0 Å away. The first Ag's 4 bonds to S, of 2.59 to 2.75 Å, change by between −0.19 and +0.20 Å. The Ag moves 0.37 Å relative to those neighbours. Of the atoms that hold it, one Ag and one S close from 3.25 to 2.66 Å.", "These energies put the crystal 12 meV per atom above its competing phases of other formulas, which is within the functional's error, so it is taken as level with them, which narrows the chemical potentials' range or fixes them.", "The following capture's numbers are only for information, and aren't settled, since the carrier is loosely trapped, and in GaN such a one's emission came out 0.8 eV too low. At a charge of −2 the defect can capture an electron from the conduction-band bottom, which frees 1.46 eV. The atoms then move, by 6.9 amu^½ Å in mass-weighted distance, and give 0.44 eV to phonons, so the emission peaks at 1.01 eV. Of that relaxation, 0.14 eV is the correction for the cell's size, mostly for the ions' polarisation beyond it. The motion and its forces are only those within the cell. By the forces that set off that motion, the phonons' mean energy is 30 meV, and so the Huang–Rhys factor is 15. That makes the band 0.27 eV wide at half its height in the cold, and 0.38 eV at 300 K. The two states' parabolas cross 0.58 eV up, which is the classical barrier to capture without light. Any error in HSE06's gap passes into these energies.", "At a charge of +1 and −1 at least one starting structure didn't settle, or rearranged the whole cell, and is left out. At a charge of −1 or above, the vacancy's holes can bond the anions around it in many ways. So further starting structures brought those anions together, or moved one towards the empty site. The most promising new structures, if any, were also relaxed in r²SCAN, and count where it finds them clearly lower. A still lower one isn't ruled out. Much of the conduction-band bottom lies on La, whose 4f levels r²SCAN misplaces, so the defect's levels are less sure than usual.", "These further numbers aren't settled. A state at a charge of 0 isn't counted, since this method can't put a further, loosely held hole on the same footing as the trapped first one. If it is counted, then by r²SCAN's own states, at +1, 0, −1, −2 and −3, without the trapped one, (+1/0) lies 0.54 eV above the valence-band top, and (0/−1) lies 0.86 eV above the valence-band top.", "Whether the perfect crystal traps a hole as deeply isn't known. Whether a charge more positive than 0 is stable isn't known, since that turns on an energy that this method can't give.", "These numbers aren't settled, and are only for information. The charges that came out stable are +1, −1, −2 and −3. With the Fermi level at the valence-band top, the formation energy came out at 1.89 eV or less at a charge of 0. A bound isn't a run's energy, but that of the next charge with a weakly bound carrier added. Counted from the valence-band top, the runs put the level (+1/−1) at 0.70 eV.", "With the Fermi level less than 1.33 eV below the conduction-band bottom its energy is below zero, so it would form until it had pushed the Fermi level back.", "The size correction reaches 2.4 eV, so the energy at a charge of −3 is less sure. The charge −2 is stable by only 0.07 eV, which is within this method's error, so it may not be stable at all. Only the nearest neighbours are listed, so longer bonds may be left out. HSE06 often makes so wide a gap too narrow, by a few tenths of an eV or, in the widest, by over 2 eV, so levels may lie further from one edge or both than is given, and one just inside the true gap may be missed. The edges' error also passes into the formation energies of charged states, and of those with a shallow or localised carrier."]}, "run_times": {"this_property": ["Our DFT code, r²SCAN single point (28 atoms, 16 k-points): 10 s on 4 vCPUs (AMD EPYC).", "Our DFT code, HSE06 single point with band energies (28 atoms, 16 k-points, bands at 4 k-points): 3.6 min on 32 vCPUs (Intel Xeon).", "Our DFT code, r²SCAN single point with band energies (28 atoms, 3×3×3 k-mesh, bands at 4 k-points): 15 s on 16 vCPUs (Intel Xeon).", "Our DFT code, r²SCAN DFPT Γ-point phonons, permittivity and Born charges with their ground state (28 atoms, 3×3×3 k-mesh, further k-points of its own for the field's response): 4.0 min on 16 vCPUs (Intel Xeon).", "pydefect, finite-size charge corrections, 52 runs: 2 to 5 s each on 4 vCPUs, summing to 2.1 min.", "Its runs, timed or not, include those on the perfect crystal, and any on an element, but not those behind its hull of competing phases."]}}